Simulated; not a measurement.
{"formula": "Sr6ZnIr2O12", "space_group": "C2/m", "property": "band gap", "method": {"name": "HSE06, without phonons or spin–orbit coupling", "program": "The DFT code for HSE06 without symmetry, with its own PAW data, and the DFT code for the rest", "known_error": "In our one test on a magnet of a 4d or 5d metal HSE06's gap was about 2 eV wider than the measured one, and in 44 magnetic insulators of 3d metals it missed by 0.7 eV on average."}, "notes": ["Spin–orbit coupling, which is left out, may change this gap.", "An atomic sphere holds only a third to three quarters of a 4d or 5d ion's spin.", "The remaining notes are on the crystal's structure and ground state.", "The magnetic orders were compared without spin–orbit coupling, which is strong on Ir, and can change which is lowest.", "r²SCAN can choose the wrong magnetic order, or give one to a crystal that really has none."], "caution": "Some of these results are doubtful; see the notes after them.", "values": {"band_gap_eV": 1.1, "gap_type": null, "least_direct_gap_eV": null, "band_gap_with_spin_orbit_eV": null, "sizes_of_the_largest_moments_within_atomic_spheres_μB": {"Ir": 0.88, "O": 0.26}}, "structure": {"cell": {"a": 16.703, "b": 5.559, "c": 6.887, "beta": 113.81}, "sites": [["Sr", "4i", 0.1111, 0, 0.7076], ["Sr", "4i", 0.207, 0, 0.293], ["Sr", "4i", 0.452, 0, 0.7134], ["Zn", "2a", 0, 0, 0], ["Ir", "4i", 0.3319, 0, 0.0006], ["O", "4e", 0.25, 0.25, 0], ["O", "4i", 0.0551, 0, 0.3285], ["O", "4i", 0.2801, 0, 0.6794], ["O", "4i", 0.387, 0, 0.3202], ["O", "8j", 0.0873, 0.2597, 0.001]], "relaxed_in": "r²SCAN", "starting_structure": "a guess, made by putting other elements into another crystal's structure, and relaxing or resizing it with learned potentials"}, "ground_state": {"method": "r²SCAN", "program": "dft", "energy_above_hull_meV_per_atom": 4, "band_gap_eV": 0.12, "band_gap_with_spin_orbit_eV": null, "magnetic_order": "antiferromagnetic"}, "notes_on_the_results": {"notes": ["Whether the gap is direct is left open, since the calculated cell, of 84 atoms, is nearly 12 copies of a smaller one, whose bands it folds together.", "HSE06 was run without symmetry, from five starts, in each of which it was first converged with the atoms moved at random by about 0.03 Å in each coordinate.", "All five reached the state that is given.", "That state lies 1.1 meV per atom below the one that HSE06 reaches from the usual start, with symmetry, on the same structure.", "Further starts, or a larger cell, might reach a lower state.", "The structure wasn't relaxed in HSE06's state, and any distortion would change the gap.", "HSE06 can hold up moments and open a false gap in a compound of a 4d or 5d metal that is really a metal, as many ruthenates and molybdates are.", "The remaining notes are on the crystal's structure and ground state.", "In its magnetic order, a distortion strains the crystal by up to 0.3% and shifts atoms by up to 0.04 Å, which is averaged out in the structure that is given.", "By the formula's charges, its Ir has four 5d electrons, and in an octahedron spin–orbit coupling usually leaves such an ion with no moment (J = 0). So the real crystal may well have no moments on Ir, and no order of them. In our tests K₂OsBr₆ and Ba₂YIrO₆ kept their moments even with the coupling, though both are really non-magnetic (Warzanowski et al., doi:10.1103/PhysRevB.108.125120, 2023; and Hammerath et al., arXiv:1707.06027, 2017)."]}, "run_times": {"this_property": ["HSE06 single point with band energies, 2 runs (84 atoms, 4 k-points, spin-polarised): 2.4 min (bands at 3 k-points) and 5.5 min (bands at 7 k-points) on 32 vCPUs (AMD EPYC).", "PBEsol+U single point, 7 runs (84 atoms, 4 k-points, spin-polarised): 17 to 38 s each on 16 vCPUs, summing to 3.1 min.", "PBEsol+U search for the lowest filling of the orbitals (84 atoms, 4 k-points, spin-polarised, light settings): 5.3 min on 16 vCPUs (AMD EPYC).", "HSE06 single point with band energies (84 atoms, 4 k-points, bands at 3 k-points, spin-polarised): 56 min on 32 vCPUs (AMD EPYC).", "HSE06 single point with band energies (84 atoms, 4 k-points, spin-polarised, from the usual start, bands at 10 k-points): 4.7 min on 16 vCPUs (Intel Xeon).", "HSE06 search for a lower state (84 atoms, 4 k-points, spin-polarised, without symmetry, with all 5 starts and their SCFs on moved atoms, bands at 13 k-points): 99 min on 16 vCPUs (Intel Xeon).", "Together these used 64 vCPU-hours."]}}